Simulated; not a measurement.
{"formula": "SrS2", "space_group": "Immm", "property": "electric field gradients and quadrupole couplings", "method": {"name": "r²SCAN+rVV10", "program": "dft", "known_error": "In our tests on 74 crystals, 83 quadrupole couplings of various elements lay typically 10% from the measured ones, and within 25% four times in five, though small ones can be far off."}, "notes": ["The gradients are for atoms at rest. Vzz is the tensor's principal value of largest size. A coupling is the size of eQVzz/h, for the isotope's tabulated quadrupole moment Q (Stone, IAEA, INDC(NDS)-0833, 2021)."], "caution": "The crystal's structure or ground state is in some doubt; see the notes after the results.", "values": {"sites": {"Sr": {"Vzz_1e21_V_per_m2": 2.54, "asymmetry": 0.03, "isotope": "87Sr", "quadrupole_coupling_size_MHz": 18.7, "highest_NQR_line_MHz": 3.12}, "S": {"Vzz_1e21_V_per_m2": 27.9, "asymmetry": 0.04, "Vzz_axis": "along a (towards a neighbouring S)", "isotope": "33S", "quadrupole_coupling_size_MHz": 46.9, "highest_NQR_line_MHz": 23.4}}}, "structure": {"cell": {"a": 5.196, "b": 5.313, "c": 5.714}, "sites": [["Sr", "2a", 0, 0, 0], ["S", "4f", 0.2967, 0.5, 0]], "relaxed_in": "r²SCAN+rVV10", "starting_structure": "a calculated one from the Alexandria database"}, "ground_state": {"method": "r²SCAN+rVV10", "program": "dft", "energy_above_hull_meV_per_atom": 76, "magnetic_order": "none"}, "notes_on_the_results": {"notes": ["By Löwdin's projections, S's p orbital along the axis of Vzz holds 1.03 electrons, and the two across it 1.74 each on average. These counts move charge from anions to cations, so they compare only between sites with like neighbours, and to about 0.03 electron. In our tests such counts followed large changes of a gradient, but not always those of about 10%.", "The remaining notes are on the crystal's structure and ground state.", "Another structure of this formula, a measured one (COD 2107167) in space group I4/mcm, lies 72 meV per atom below the crystal.", "At its size, the gap in r²SCAN+rVV10 is typically 20 to 40% too narrow, by our tests, and can be under half the real one."]}, "run_times": {"this_property": ["r²SCAN+rVV10 single point with electric field gradients (3 atoms, 500 k-points): 6 s on 4 vCPUs (Intel Xeon).", "r²SCAN+rVV10 single point (3 atoms, 500 k-points): 11 s on 4 vCPUs (Intel Xeon).", "Together these used 68 vCPU-seconds."]}}